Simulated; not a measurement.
{"formula": "LaMoBO6", "space_group": "P2_1", "property": "effective masses", "method": {"name": "r²SCAN without spin–orbit coupling or phonons, as the bare bands' conductivity masses, averaged over each edge's carriers at 300 K", "program": "The DFT code and BoltzTraP2 26.3.1"}, "notes": ["A carrier's mass is the harmonic mean over directions.", "The distance to the next band is the least at one k-point, among the states within 0.1 eV of the edge.", "Values are capped at 50 mₑ. A heavier mass is only rough, and the interpolation's noise can make it far too light.", "Coordinates of k are in the reciprocal axes of the conventional cell.", "The remaining notes are on the crystal's structure and ground state.", "In a wide-gap oxide of Ti, V, Nb, Ta, Mo or W, the gap in r²SCAN is typically 0 to 15% below the measured edge of absorption, by our tests."], "caution": "Some of these results are doubtful; see the notes after them.", "structure": {"cell": {"a": 10.304, "b": 4.17, "c": 16.351, "beta": 98.59}, "sites": [["La", "2a", 0.0119, 0, 0.3132], ["La", "2a", 0.3222, 0.5372, 0.0199], ["La", "2a", 0.3451, 0.0624, 0.6469], ["Mo", "2a", 0.0252, 0.0883, 0.8802], ["Mo", "2a", 0.3079, 0.4696, 0.4541], ["Mo", "2a", 0.3597, 0.1133, 0.213], ["B", "2a", 0.0367, 0.9458, 0.539], ["B", "2a", 0.2958, 0.6166, 0.7942], ["B", "2a", 0.3691, 0.1163, 0.8722], ["O", "2a", 0.003, 0.6215, 0.5326], ["O", "2a", 0.0123, 1.0011, 0.77], ["O", "2a", 0.0314, 0.506, 0.8706], ["O", "2a", 0.1056, 0.0492, 0.6093], ["O", "2a", 0.114, 0.5036, 0.0735], ["O", "2a", 0.1559, 0.5548, 0.3898], ["O", "2a", 0.177, 0.999, 0.9442], ["O", "2a", 0.221, 0.0313, 0.2597], ["O", "2a", 0.2271, 0.5123, 0.724], ["O", "2a", 0.3016, 0.0518, 0.4641], ["O", "2a", 0.3209, 0.56, 0.564], ["O", "2a", 0.3288, 0.9409, 0.8008], ["O", "2a", 0.3357, 0.4407, 0.8657], ["O", "2a", 0.3471, 0.0254, 0.1029], ["O", "2a", 0.3667, 0.5315, 0.2035], ["O", "2a", 0.4381, 0.0162, 0.9428], ["O", "2a", 0.4465, 0.5501, 0.4071], ["O", "2a", 0.4886, 0.5257, 0.7226]], "relaxed_in": "r²SCAN", "starting_structure": "a measured one from the Crystallography Open Database"}, "values": {"electron_mass_mₑ": 6.4, "electron_masses_by_direction_mₑ": {"along b": 2.5, "at 7° from [101]": 18, "at 19° from [10−1]": "over 50"}, "electron_density_of_states_mass_mₑ": 7.2, "effective_density_of_conduction_states_at_300_K_per_cm3": 4.9e+20, "conduction_bottom_at": "near k = (0.33, 0, −0.17)", "distance_to_the_next_conduction_band_eV": 0.0, "hole_mass_mₑ": 4.7, "hole_masses_by_direction_mₑ": {"along b": 1.9, "at 2° from a": 10, "at 2° from the normal to the ab plane": "over 50"}, "hole_density_of_states_mass_mₑ": 6.8, "effective_density_of_valence_states_at_300_K_per_cm3": 4.5e+20, "valence_top_at": "zone-boundary point k = (0, 0.5, 0.5)", "distance_to_the_next_valence_band_eV": 0.0}, "ground_state": {"method": "r²SCAN", "program": "dft", "energy_above_hull_meV_per_atom": 1, "magnetic_order": "none"}, "notes_on_the_results": {"notes": ["Electrons, whose edge lies at a point near k = (0.33, 0, −0.17): 2.52 mₑ along b, 18.3 at 7° from [101] and 53 at 19° from [10−1], with a harmonic mean of 6.38. Their density-of-states mass, with all bands and valleys, is 7.24 mₑ. At the edge's own wavevector, the next band lies 0.04 eV higher. Among the states within 0.1 eV of the edge, that vertical distance falls to zero.", "Holes, whose edge lies at the zone-boundary point k = (0, 0.5, 0.5): 1.91 mₑ along b, 10.1 at 2° from a and 62 at 2° from the normal to the ab plane, with a harmonic mean of 4.69. Their density-of-states mass, with all bands and valleys, is 6.84 mₑ. Two bands meet at the edge, to within 5 meV."], "on_the_method": {"known_error": "We have no test on bands as narrow as its electrons' and holes', whose masses depend strongly on the functional, and whose real carriers often hop as small polarons."}}, "run_times": {"this_property": ["r²SCAN single point with band energies, 6 runs (54 atoms, 16 k-points): from 13 s (bands at 2 k-points) to 5.0 min (bands at 320 k-points) on 16 vCPUs (AMD EPYC), summing to 14 min.", "BoltzTraP2, band interpolation and Boltzmann transport (54 atoms, 30 bands, 298 irreducible k-points): 6 s on 4 vCPUs (Intel Xeon).", "Together these used 3.8 vCPU-hours."]}}